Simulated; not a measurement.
{"formula": "FeHP2O7", "space_group": "P2_1/c", "property": "electric field gradients and quadrupole couplings", "method": {"name": "r²SCAN+U (U = 2.5 eV on Fe)", "program": "dft", "known_error": "In our tests on 74 crystals, none a known magnet or with a U, 83 quadrupole couplings lay typically 10% from the measured ones, but small ones can be far off, and in four salts with nearly degenerate d orbitals Fe's Mössbauer splittings were mostly 1.6 to 3 times too large."}, "notes": ["The gradients are for atoms at rest. Vzz is the tensor's principal value of largest size. A coupling is the size of eQVzz/h, for the isotope's tabulated quadrupole moment Q (Stone, IAEA, INDC(NDS)-0833, 2021). A site's number counts its element's sites in the structure's order.", "The gradients are those of the magnetic state, whose order, uneven filling of the orbitals or slight distortion can give a site a gradient or an asymmetry that the structure's symmetry forbids. Where it makes a site's atoms differ, the largest is given. An NQR line leaves out the hyperfine field of that order, which would split it.", "Our tests had no ²H. Where water or a CH₃, NH₃ or NH₄ group turns, a measured coupling is an average, and can be far smaller.", "The remaining notes are on the crystal's structure and ground state.", "In our tests on oxides, the gap in r²SCAN with a U missed measured ones by 0.5 eV on average, and was about as often too wide as too narrow.", "r²SCAN+U can choose the wrong magnetic order, or give one to a crystal that really has none."], "caution": "Some of these results are doubtful; see the notes after them.", "values": {"sites": {"Fe": {"Vzz_1e21_V_per_m2": -4.0, "asymmetry": 0.27}, "H": {"Vzz_1e21_V_per_m2": 2.9, "asymmetry": 0.07, "isotope": "2H", "quadrupole_coupling_size_MHz": 0.2, "highest_NQR_line_MHz": 0.154}, "P1": {"Vzz_1e21_V_per_m2": 5.2, "asymmetry": 0.32}, "P2": {"Vzz_1e21_V_per_m2": 3.74, "asymmetry": 0.52}, "O1": {"Vzz_1e21_V_per_m2": 9.68, "asymmetry": 0.15, "Vzz_axis": "towards a neighbouring P", "isotope": "17O", "quadrupole_coupling_size_MHz": 5.99, "highest_NQR_line_MHz": 1.79}, "O2": {"Vzz_1e21_V_per_m2": 10.1, "asymmetry": 0.04, "Vzz_axis": "towards a neighbouring P", "isotope": "17O", "quadrupole_coupling_size_MHz": 6.24, "highest_NQR_line_MHz": 1.87}, "O3": {"Vzz_1e21_V_per_m2": 9.76, "asymmetry": 0.1, "Vzz_axis": "towards a neighbouring P", "isotope": "17O", "quadrupole_coupling_size_MHz": 6.04, "highest_NQR_line_MHz": 1.81}, "O4": {"Vzz_1e21_V_per_m2": 9.39, "asymmetry": 0.85, "Vzz_axis": "towards a neighbouring P", "isotope": "17O", "quadrupole_coupling_size_MHz": 5.81, "highest_NQR_line_MHz": 1.57}, "O5": {"Vzz_1e21_V_per_m2": 13.1, "asymmetry": 0.53, "Vzz_axis": "at 24° to its shortest bond (to P)", "isotope": "17O", "quadrupole_coupling_size_MHz": 8.14, "highest_NQR_line_MHz": 2.33}, "O6": {"Vzz_1e21_V_per_m2": 12.5, "asymmetry": 0.7, "Vzz_axis": "at 32° to the line to its nearest atom, an H", "isotope": "17O", "quadrupole_coupling_size_MHz": 7.75, "highest_NQR_line_MHz": 2.15}, "O7": {"Vzz_1e21_V_per_m2": 9.11, "asymmetry": 0.7, "Vzz_axis": "towards a neighbouring P", "isotope": "17O", "quadrupole_coupling_size_MHz": 5.64, "highest_NQR_line_MHz": 1.57}}}, "structure": {"cell": {"a": 4.884, "b": 12.829, "c": 8.774, "beta": 114.86}, "sites": [["Fe", "4e", 0.09, 0.1248, 0.4934], ["H", "4e", 0.4391, 0.1744, 0.0996], ["P", "4e", 0.2202, 0.6718, 0.7495], ["P", "4e", 0.4045, 0.0415, 0.2482], ["O", "4e", 0.0279, 0.1469, 0.6974], ["O", "4e", 0.1395, 0.7471, 0.1131], ["O", "4e", 0.1807, 0.0927, 0.2998], ["O", "4e", 0.2861, 0.5226, 0.1029], ["O", "4e", 0.2849, 0.5687, 0.6663], ["O", "4e", 0.4355, 0.0968, 0.1007], ["O", "4e", 0.4813, 0.1992, 0.6023]], "relaxed_in": "r²SCAN+U (U = 2.5 eV on Fe)", "starting_structure": "a calculated one from the Materials Project"}, "ground_state": {"method": "r²SCAN+U", "program": "dft", "energy_above_hull_meV_per_atom": 0, "magnetic_order": "antiferromagnetic"}, "notes_on_the_results": {"notes": ["By Löwdin's projections, O2's p orbital along the axis of Vzz holds 1.57 electrons, and the two across it 1.79 each on average; O5's p orbital along the axis of Vzz holds 1.48 electrons, and the two across it 1.80 each on average; O6's p orbital along the axis of Vzz holds 1.45 electrons, and the two across it 1.80 each on average. These counts move charge from anions to cations, so they compare only between sites with like neighbours, and to about 0.03 electron. In our tests such counts followed large changes of a gradient, but not always those of about 10%.", "Where the asymmetry is near 1, Vzz's sign and axis say little."]}, "run_times": {"this_property": ["r²SCAN+U single point with electric field gradients (44 atoms, 105 k-points, spin-polarised): 3.0 min on 16 vCPUs (Intel Xeon).", "r²SCAN+U single point (44 atoms, 105 k-points, spin-polarised): 2.5 min on 16 vCPUs (AMD EPYC).", "Together these used 87 vCPU-minutes."]}}